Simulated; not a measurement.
{"formula": "MnRh4Ga5", "space_group": "P4/mmm", "property": "orbital make-up of the electronic states", "method": {"name": "r²SCAN, with Löwdin's projections of the states", "program": "our DFT code", "known_error": "In our tests on 61 crystals, our DFT code and VASP agreed within 0.05 eV on a centre and 1 point on a share nine times in ten, but another choice of orbitals often changes a share by 10 to 60% of itself, and typically moves a centre by 0.1 eV, or by 0.3 for an early metal's d and 0.7 for a metal's p."}, "notes": ["Our DFT code projects the states on free atoms' orbitals, made orthogonal by Löwdin's method, and our own script averages over energy, so counts and shares are approximate.", "A shell's centre is the mean energy of the middle 80% of its filled states, over all its element's atoms, and its marks are the means around their 10% and 90% points. Its count includes its share of the bonds, so a formally empty shell has one too.", "Energies are from the Fermi level, and states are counted down to −12 eV, or −17 for Ga 4s and Ga 4p. A shell may have gaps between its marks, so its centre is a mean and needn't be a level. Weight in a distant band can pull a mark far out, and the centre too.", "Densities of states are of both spins, and are converged to about 5%, except beside narrow peaks and in dips. Those at the Fermi level are averaged over about 0.1 eV, so beside a steep edge they take in its tail.", "The rest of the states lies in shells that aren't named, such as most elements' outer s, or in no orbital, as between the atoms. Most metals' empty p shells aren't projected on, so their neighbours' counts and shares take in part of that weight.", "The remaining notes are on the crystal's structure and ground state.", "r²SCAN can give a metal moments that are too large, or that the real one lacks, and can choose the wrong order."], "caution": "The crystal's structure or ground state is in some doubt; see the notes after the results.", "structure": {"cell": {"a": 2.966, "c": 15.515}, "sites": [["Mn", "1a", 0, 0, 0], ["Rh", "2g", 0, 0, 0.2062], ["Rh", "2g", 0, 0, 0.4025], ["Ga", "1d", 0.5, 0.5, 0.5], ["Ga", "2h", 0.5, 0.5, 0.1048], ["Ga", "2h", 0.5, 0.5, 0.3025]], "relaxed_in": "r²SCAN", "starting_structure": "a calculated one from the Alexandria database"}, "values": {"filled_shells": {"Mn 3d": {"electrons_per_atom": 5.8, "centre_eV": -2.51, "lower_mark_eV": -4.4, "upper_mark_eV": -0.7}, "Rh 4d": {"electrons_per_atom": 8.4, "centre_eV": -3.12, "lower_mark_eV": -5.7, "upper_mark_eV": -1.4}, "Ga 4s": {"electrons_per_atom": 1.0, "centre_eV": -7.98, "lower_mark_eV": -10.3, "upper_mark_eV": -4.1}, "Ga 4p": {"electrons_per_atom": 2.1, "centre_eV": -4.63, "lower_mark_eV": -8.7, "upper_mark_eV": -1.4}}, "states_at_the_fermi_level_per_eV_per_atom": 0.29, "mean_states_per_eV_per_atom_in_ranges_from_the_fermi_level": {"−1.5 to 0 eV": 0.38, "−0.3 to 0 eV": 0.26, "0 to 0.3 eV": 0.3, "0 to 1.5 eV": 0.44}, "shares_at_the_fermi_level_percent": {"Rh 4d": 47, "Ga 4p": 23, "Mn 3d": 16, "Ga 4s": 8, "the rest": 6}, "states_at_the_fermi_level_per_eV_per_atom_of_its_element": {"Mn 3d": 0.46, "Rh 4d": 0.34, "Ga 4s": 0.049, "Ga 4p": 0.13}}, "ground_state": {"method": "r²SCAN", "program": "our DFT code", "energy_above_hull_meV_per_atom": 38, "magnetic_order": "ferromagnetic", "kind_of_order_is_decided_in_this_method": false}, "notes_on_the_results": {"notes": ["Within 1.5 eV of the Fermi level the density of states, per eV and atom and averaged over about 0.1 eV, is highest (0.75) at the lower end of that range. Within 1.5 eV of the Fermi level it is lowest (0.26) at −0.20 eV.", "The remaining notes are on the crystal's structure and ground state.", "The magnetic order is undecided, since the lowest states are too close to rank with confidence."]}, "run_times": {"this_property": ["Our DFT code, r²SCAN single point with density of states (10 atoms, 432 k-points, 2,420-point k-mesh for the density of states, spin-polarised): 39 s on 16 vCPUs (AMD EPYC)."]}}